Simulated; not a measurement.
{"property": "adsorption energy", "adsorbate": "CH4", "adsorbate_name": "methane", "adsorbate_formula": "CH4", "surface": "bare Ru(0001)", "series": ["Adsorption of the hydrides of C, N, O and F on bare Ru(0001), changing the element", "Adsorption of the fluoromethanes on bare Ru(0001), changing the number of F", "Adsorption of CHx on bare Ru(0001), changing the number of H", "Adsorption of compounds of C on bare Ru(0001), changing the ligands", "Adsorption of the compounds MH4 on bare Ru(0001), changing the central atom M", "Adsorption of CH4 on the close-packed faces of bare metals, changing the metal", "Adsorption of CH4 on the metals, nitrides and oxides that meet in selective deposition, changing the surface", "Adsorption of CH4 on Ru(0001), changing how the surface is ended"], "definition": "The energy of the slab with one adsorbate, less those of the relaxed clean slab and the free adsorbate, so that a negative one means binding. It has no zero-point, thermal or spin–orbit term.", "method": "Plane-wave PAW DFT, with a dipole correction and Gaussian smearing of 0.2 eV, extrapolated to none. r²SCAN+rVV10 relaxed the slabs at a cutoff of 570 eV with a shifted 2×2 mesh, and their energies are single points with a shifted 3×3 mesh. rev-vdW-DF2 and vdW-DF2 each relaxed the lowest structure and its references again, with no search of its own (so a looser form may be lower in it) and with the slab scaled to its own lattice, at 510 eV (570 for vdW-DF2). The free adsorbate is in a box, at Γ with 0.01 eV of smearing. The DFT code's cutoffs are the middle of a smooth edge, and its single points have its search for lower electronic states. The slab's runs have no spin.", "slab": "The slab was cut from the bulk crystal, with 4 atomic layers. The lowest 2 are held at the bulk's places. Its cell has 64 Ru, and one adsorbate on one side, which is 0.99 per nm².", "search": "The learned potential PET-MAD with D3 and another learned potential proposed poses from 208 starts and 48 further moves. DFT took a few steps in 10 trials, and went on to relax 4. The search was for the whole molecule, and didn't look for its reactions, whose products may lie much lower. Starts were put in contact, so a barrier may lie between the gas and a structure here.", "known_errors": "Against 16 measured energies of NH₃ and small organic molecules on Cu, Ag, Au and Pt, r²SCAN+rVV10 failed our check. It missed them by 0.22 eV on average (31% of their mean), always binding too strongly, and changes between like cases by 0.22 eV (42%). The other methods' errors in the energies were 11% in rev-vdW-DF2, 34% in vdW-DF2 and 55% in RPBE (4 cases). Against the RPA on its own structures, on Cu, Ru, Mo and TiN, r²SCAN+rVV10 bound molecules more strongly by 0.42 eV on average (44%, in 38 cases), and atoms and radicals by 0.45 eV (12%, in 17). rev-vdW-DF2 did so by 21% and 13%. In 70 random cases, two searches that were at least as thorough as this one differed by over 0.05 eV in five (by up to 1.2 eV, or about 50%), and in a sixth only one of them found a minimum with the molecule whole. So a lower structure is missed in a few per cent or more. In 25 cases, 1.3 to 2 times the area moved the energy by 0.02 eV on average (1%), and 0.19 at most. On ten metallic faces two more held layers moved CO's and O's energies by 0.06 eV on average (2%), and by 0.13 at most.", "adsorption_energy_eV": {"r²SCAN+rVV10": -0.19, "rev-vdW-DF2": -0.12, "vdW-DF2": -0.13}, "agreement": "The 3 functionals agree on the sign. They span 0.07 eV, or 37% of r²SCAN+rVV10's value.", "in_r²SCAN+rVV10": {"geometry": {"about": "A bond here is a distance within 0.4 Å of the sum of two covalent radii, or 0.3 Å with H, and a partial one within about 0.7 Å.", "binding": "Its H is near enough to the surface's Ru for a long or partial bond.", "bonds_to_the_surface": {"adsorbate H (which had bonds to 1 C) to surface Ru": {"ang": [2.31], "bond_index_ICOBI": [0.03]}}, "height_of_its_lowest_C_over_the_outermost_Ru_ang": 3.13, "its_most_changed_bonds_free_and_adsorbed_ang": {"C–H": [[1.088, 1.104], [1.087, 1.089], [1.087, 1.088], [1.088, 1.089]]}, "largest_move_in_the_slab_but_for_H_ang": {"Ru": 0.02}, "shortest_distance_to_its_periodic_images_ang": 9.06}, "parts_of_the_energy_eV": {"straining_the_slab": 0.01, "straining_the_adsorbate": 0.01, "joining_the_two_in_those_shapes": -0.21}, "rVV10's_term_within_the_whole_eV": -0.15, "bader_charges_e": {"net_on_the_adsorbate's_atoms": -0.01, "at_its_closest_bonds_before_and_after": {"adsorbate H (which had bonds to 1 C)": [0.0, -0.04], "surface Ru": [-0.06, -0.01]}}, "dipole_of_the_free_adsorbate_debye": 0.0, "work_function_clean_and_covered_eV": [5.15, 4.84], "d_band_centre_of_the_clean_site_from_the_fermi_level_eV": {"Ru": -1.59}, "vibrations": {"about": "Harmonic and unscaled. The slab is fixed. Modes against the surface are rough, and those under 100 cm⁻¹ aren't listed.", "free_per_cm": [3151, 3149, 3149, 3031, 1561, 1561, 1326, 1325, 1325], "adsorbed_per_cm": [3148, 3133, 3050, 2870, 1528, 1511, 1327, 1294, 1260, 199], "change_of_zero_point_energy_on_adsorption_eV": 0.0}, "other_relaxed_structures": [{"binding": "No atom of it is within bonding distance of the surface, and it has no ordinary hydrogen bond.", "energy_from_the_same_zero_eV": -0.18}], "structure": {"about": "In Å, from the slab's nearest atom, with z along the outward normal.", "cell_ang": [[10.788, 0.0, 0.0], [-5.394, 9.343, 0.0], [0.0, 0.0, 23.0]], "adsorbate": ["C -0.11 -0.22 3.10", "H 0.59 -0.98 3.45", "H -1.04 -0.69 2.79", "H 0.35 0.32 2.26", "H -0.31 0.52 3.88"], "nearest_atoms_of_the_slab": ["Ru 0.00 0.00 0.00", "Ru 1.35 2.35 -0.03", "Ru -1.35 -2.35 -0.03", "Ru 2.71 0.00 -0.03", "Ru -2.71 0.00 -0.03", "Ru -1.35 2.35 -0.03", "Ru 1.35 -2.35 -0.03", "Ru -4.04 -2.33 -0.02", "Ru 1.35 0.78 -2.07", "Ru -1.35 0.78 -2.07"]}}, "as_the_other_functionals_relaxed_it": {"rev-vdW-DF2": {"lattice_longer_by_percent": 0.5, "binding": "No atom of it is within bonding distance of the surface, and it has no ordinary hydrogen bond.", "distance_from_its_H_to_Ru_ang": 2.76}, "vdW-DF2": {"lattice_longer_by_percent": 3.6, "binding": "No atom of it is within bonding distance of the surface, and it has no ordinary hydrogen bond.", "distance_from_its_H_to_Ru_ang": 3.46}}, "orbital_levels_from_the_vacuum_eV": {"about": "An empty level within 1.2 eV of the vacuum is left out.", "r²SCAN+rVV10": {"free_adsorbate": {"highest_filled": -9.78}}}, "runs_below": "They are those on the slab with its adsorbate, and any that ran out of memory. The references' had like inputs, and are left out with their warnings. The first steps were stopped after six on purpose, which the DFT code can call a failure.", "run_times": ["relaxations with a learned potential, and not DFT (69 atoms): 13 s on one shared H100.", "search for poses with the learned potential PET-MAD-S 1.6.0 and D3 (69 atoms): 595 s on 16 vCPUs (AMD EPYC).", "r²SCAN+rVV10 first steps from several poses in the DFT code, 3 runs (69 atoms): 336 to 807 s each on 8 vCPUs (AMD EPYC).", "r²SCAN+rVV10 relaxation, 4 runs (69 atoms): 70 to 315 s each on 8 vCPUs (AMD EPYC).", "r²SCAN+rVV10 forces at displaced structures, for vibrations, in the DFT code, 2 runs (69 atoms): 2,020 to 2,464 s each on 8 vCPUs (AMD EPYC).", "r²SCAN+rVV10 single point, 4 runs (69 atoms): 436 to 747 s each on 8 vCPUs (AMD EPYC).", "rev-vdW-DF2 relaxation (69 atoms): 345 s on 8 vCPUs (AMD EPYC).", "rev-vdW-DF2 single point (69 atoms): 135 s on 8 vCPUs (AMD EPYC).", "vdW-DF2 relaxation (69 atoms): 730 s on 8 vCPUs (AMD EPYC).", "vdW-DF2 single point (69 atoms): 115 s on 8 vCPUs (AMD EPYC)."]}